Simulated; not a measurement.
{"formula": "Ni2Te", "space_group": "P-3m1", "property": "one free layer's structure and bands, and the energy to peel it off the crystal", "method": {"name": "r²SCAN+rVV10", "program": "dft", "known_error": "In our tests its exfoliation energies lay within the wide scatter of measurements for three crystals and 35% under the one measurement for a fourth, and of gapless layers only graphene has been compared, whose work function it put 0.3 eV too low."}, "notes": ["The layer's values leave out spin–orbit coupling.", "The shortest contact between the crystal's layers is Te–Te.", "The layer was relaxed with about 14 Å of vacuum between its images, keeping its symmetry, and wasn't tested for distortions or unstable vibrations. Its cell is converged to about 0.3% by its stress, with any steps made between relaxations in fixed cells.", "The space group and the ground state are the bulk crystal's, as are the sizes of the errors in the later notes, though their warnings about the method hold for the layer too."], "structure": {"free_layer": {"layer_group_in_its_standard_setting": "p-3m1", "cell": {"a": 3.976, "b": 3.976, "gamma": 120.0}, "columns": ["element", "x", "y", "height_Å"], "atoms": [["Ni", 0.0, 0.0, -1.199], ["Ni", 0.3333, 0.6667, -0.418], ["Ni", 0.6667, 0.3333, 0.418], ["Ni", 0.0, 0.0, 1.199], ["Te", 0.6667, 0.3333, -2.142], ["Te", 0.3333, 0.6667, 2.142]], "relaxed_in": "r²SCAN+rVV10"}, "bulk_crystal": {"cell": {"a": 3.976, "c": 7.435}, "sites": [["Ni", "2c", 0, 0, 0.1614], ["Ni", "2d", "1/3", "2/3", 0.0561], ["Te", "2d", "1/3", "2/3", 0.7121]], "relaxed_in": "r²SCAN+rVV10", "starting_structure": "a calculated one from the Alexandria database"}}, "values": {"exfoliation_energy_meV_per_Å2": 28.3, "exfoliation_energy_meV_per_atom": 65, "layer_band_gap_eV": 0.0, "layer_states_at_fermi_level_per_eV_per_atom": 0.56, "layer_work_function_eV": 4.26, "layer_magnetic_order": "none", "layer_thickness_between_outermost_nuclei_Å": 4.28, "layer_strain_when_freed_percent": 0.0, "layer_spacing_in_the_crystal_Å": 7.43, "shortest_contact_between_layers_Å": 3.9}, "ground_state": {"method": "r²SCAN+rVV10", "program": "dft", "energy_above_hull_meV_per_atom": 15, "magnetic_order": "none"}, "run_times": {"this_property": ["r²SCAN+rVV10 single point, 6 runs (6 atoms): from 12 s (196 k-points, cell with vacuum) to 48 s (1,764 k-points) on 4 vCPUs (AMD EPYC), summing to 2.4 min.", "r²SCAN+rVV10 single point, 3 runs (6 atoms, 1,764 k-points): 8 to 26 s each on 16 vCPUs (AMD EPYC), summing to 51 s.", "r²SCAN+rVV10 relaxation in a fixed cell, 2 runs (6 atoms, 196 k-points, cell with vacuum, 3 steps): 6 to 7 s each on 16 vCPUs (AMD EPYC).", "r²SCAN+rVV10 single point with band energies (6 atoms, 196 k-points, bands at 115 k-points, cell with vacuum): 8 s on 16 vCPUs (AMD EPYC).", "Together these used 29 vCPU-minutes."]}}